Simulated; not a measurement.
{"formula": "Zn2AlO2N", "space_group": "Cmc2_1", "property": "point defect", "of": {"defect": "Al vacancy"}, "method": {"name": "r²SCAN supercell at one k-point, searched from several starting structures in PBEsol, corrected for its size, and set against HSE06's band edges", "program": "VASP 6.6.1, with our DFT code for the band edges and the permittivity, and pydefect 0.10.1 for the correction", "known_error": "This sort of defect wasn't checked systematically, but donors' levels deeper than 0.1 eV were 0.4 eV from measured ones on average, and anion vacancies' 0.6 eV; formation energies were 0.5 eV off for Schottky and Frenkel pairs, nearly all in halides, and a like calculation of neutral oxygen vacancies was 0.8 eV off."}, "notes": ["Charges from +3 to −3 were calculated, in a supercell of 72 atoms whose images lie 9.5 Å apart. There, at one mean-value k-point, away from Γ, VASP relaxed 51 defect structures with PBEsol, and then, with r²SCAN, the best at each charge that the defect held. A relaxation stops, often at its first step in the second functional, once it is predicted to gain under 4 meV more in the first or 8 meV in the second, and that gain is counted. One that runs out of steps may have up to 50 meV left. The size correction (after Kumagai and Oba) uses a static permittivity of 8.0 to 10.1 by axis.", "At a charge of −1 or above, the vacancy's holes can bond the anions around it in many ways. So further starting structures brought those anions together, or moved one towards the empty site. The most promising new structures, if any, were also relaxed in r²SCAN, and count where it finds them clearly lower. A still lower one isn't ruled out.", "The remaining notes are on the crystal's structure and ground state.", "The gap of an oxide of Zn, Cd, In or tetravalent Sn in r²SCAN is often half the real one."], "caution": "Some of these results are doubtful; see the notes after them.", "structure": {"cell": {"a": 9.463, "b": 5.531, "c": 5.169}, "sites": [["Zn", "8b", 0.1594, 0.1751, 0], ["Al", "4a", 0, 0.3406, 0.4963], ["O", "8b", 0.1551, 0.1761, 0.6045], ["N", "4a", 0, 0.3548, 0.1405]], "relaxed_in": "r²SCAN", "starting_structure": "a calculated one from the Alexandria database"}, "values": {"host_band_gap_eV": 3.31, "stable_charges": null, "transition_levels": [{"charges": "+1/-1", "above_valence_band_eV": null, "below_conduction_band_eV": null}, {"charges": "-1/-2", "above_valence_band_eV": null, "below_conduction_band_eV": null}], "formation_energy_with_fermi_level_at_valence_band_top_eV": {"+1": 4.48, "0": 6.3, "-1": 8.01, "-2": null, "-3": null}, "formation_energy_with_fermi_level_in_mid_gap_eV": 6.14, "growth_for_these_energies": {"chemical_potentials_from_elements_at_0_K_eV": {"Al": -3.59}, "in_equilibrium_with": ["the phases into which the crystal would decompose, in its place", "elemental Zn", "solid Zn₃N₂ from the Materials Project", "solid ZnAl₂O₄ from the Materials Project", "solid ZnO from the Materials Project"]}, "opposite_growth": {"chemical_potentials_from_elements_at_0_K_eV": {"Al": -3.27}, "in_equilibrium_with": ["the phases into which the crystal would decompose, in its place", "elemental Zn", "solid Zn₃N₂ from the Materials Project", "solid ZnAl₂O₄ from the Materials Project", "solid ZnAlON from OQMD"], "adds_to_formation_energy_eV": 0.32}, "unpaired_electrons": {"+1": 0, "-1": 2, "-2": null}, "capture_of_a_carrier": {"charge_before": -1, "captures": "hole", "zero_phonon_line_eV": 1.72, "relaxation_energy_eV": 0.49, "mean_phonon_energy_meV": 52, "huang_rhys_factor": null, "classical_barrier_to_nonradiative_capture_eV": null, "emission_peak_if_radiative_eV": 1.23, "emission_width_at_300_K_eV": 0.43}}, "ground_state": {"method": "r²SCAN", "program": "our DFT code", "energy_above_hull_meV_per_atom": 10, "magnetic_order": "none"}, "notes_on_the_results": {"notes": ["Aligned by the mean electrostatic potential, HSE06's valence-band top lies 0.75 eV below r²SCAN's, and its conduction-band bottom 0.25 eV above r²SCAN's, whose gap is 2.31 eV with the supercell's settings. Unless it is said below, a deep level stays put while those edges move, so its depth changes by that edge's shift.", "At a charge of −2, with one unpaired electron and 84% of the atoms' spin on two N, its 2 nearest O (at first 1.81 Å away) move about 0.25 Å outwards, and its 2 nearest N (at first 1.84 Å away) move about 0.15 Å outwards. At a charge of −1, with two unpaired electrons and 80% of the atoms' spin on two N, its 2 nearest O (at first 1.81 Å away) move about 0.15 Å outwards, and its 2 nearest N (at first 1.84 Å away) move about 0.25 Å outwards. At a charge of +1, one N atom nearby moves 2.0 Å, into the empty site, and then has 1 N at 1.15 Å. At a charge of +3, one N atom nearby moves 1.9 Å, into the empty site, and then has 1 N at 1.15 Å.", "By these energies the crystal can't form from N₂ and O₂ at 1000 K and 1 bar (−1.03 eV for N and −1.10 eV for O), so, of the growths that its competing phases allow, the one that needs the least of those gases is taken, whether or not it is the best. These energies put the crystal 10 meV per atom above its competing phases of other formulas, which is within the functional's error, so it is taken as level with them, which narrows the chemical potentials' range or fixes them.", "At a charge of −1 the defect can capture a hole from the valence-band top, which frees 1.72 eV. The atoms then move, by 1.8 amu^½ Å in mass-weighted distance, and give 0.49 eV to phonons, so the emission peaks at 1.23 eV. Of that relaxation, 0.23 eV is the correction for the cell's size, mostly for the ions' polarisation beyond it. The motion and its forces are only those within the cell. By the forces that set off that motion, the phonons' mean energy is 52 meV. That makes the band 0.38 eV wide at half its height in the cold, and 0.43 eV at 300 K. The classical barrier to capture and the Huang–Rhys factor are too sensitive to the small forces that were left on the initial structure to be given. Any error in HSE06's gap passes into these energies. This capture is at the level (0/−1), 1.72 eV above the valence-band top and 1.59 eV below the conduction-band bottom. That isn't among the levels above, since the state at a charge of 0 misses being stable by 0.05 eV where it comes nearest. In that state, with three unpaired electrons and 62% of the atoms' spin on three N, its 2 nearest O (at first 1.81 Å away) move about 0.3 Å outwards, and its 2 nearest N (at first 1.84 Å away) move about 0.25 Å outwards. Stiff modes rule the phonons' mean energy, so a Huang–Rhys factor made from it would be a lower bound. The hole is taken from its band's edge, though by this method it first traps itself in this crystal, by 0.30 eV, which would lower the zero-phonon line by as much. In our tests in GaN, this method's emission peaks were 0.15 to 0.9 eV too low.", "Where this defect's charge is +3 or +2, an atom has left its site, or a carrier lies some way off, so the defect has no clear centre. The size correction's point charge is then put at whichever of several places, among the defect's parts, makes the correction largest. One point charge describes so extended a defect only roughly, so those energies and their levels are less sure.", "At a charge of +3, but for the move of the valence-band top to HSE06's, holes are bound hardly more deeply than in the perfect crystal, if at all, and may lie on the host. So that charge isn't counted. Whether a charge more positive than +1 is stable isn't known, since that turns on an energy that this method can't give.", "These numbers aren't settled, and are only for information. With the Fermi level at the valence-band top, the formation energy came out at 2.10 eV at a charge of +3 and 3.34 eV at +2. Counted from the valence-band top, the runs put the level (+3/+1) at 1.19 eV.", "The size correction reaches 2.7 eV, so the energy at a charge of −3 is less sure. Each charge's spin was chosen at a k-point that splits degenerate levels, and in PBEsol unless another came close there, so a higher one may be the true one. Only the nearest neighbours are listed, so longer bonds may be left out. HSE06 often makes so wide a gap too narrow, by a few tenths of an eV or, in the widest, by over 2 eV, so levels may lie further from one edge or both than is given, and one just inside the true gap may be missed. The edges' error also passes into the formation energies of charged states, and of those with a shallow or localised carrier.", "Separate calculations, on this crystal or similar ones, suggest that, at a charge of −2 or −3, the vacancy may have a lower structure than this search found, in which an atom of another element has left its own site for the empty one. So the values that this is estimated to change most aren't given, and others may be off by some tenths of an eV. The other values and notes are for the structures that were found, which may persist behind a barrier that wasn't calculated."]}, "run_times": {"this_property": ["Our DFT code, r²SCAN single point (12 atoms, 72 k-points): 8 s on 4 vCPUs (AMD EPYC).", "Our DFT code, HSE06 single point with band energies (12 atoms, 105 k-points, bands at 4 k-points): 80 s on 16 vCPUs (AMD EPYC).", "Our DFT code, r²SCAN single point with band energies (12 atoms, 126 k-points, bands at 4 k-points): 25 s on 4 vCPUs (Intel Xeon Platinum 8259CL).", "Our DFT code, r²SCAN DFPT Γ-point phonons, permittivity and Born charges with their ground state (12 atoms, 120 k-points, further k-points of its own for the field's response): 38 s on 16 vCPUs (AMD EPYC).", "pydefect, finite-size charge corrections, 61 runs: 2 to 3 s each on 4 vCPUs, summing to 2.1 min.", "Its runs, timed or not, include those on the perfect crystal, and any on an element, but not those behind its hull of competing phases."]}}